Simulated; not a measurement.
{"formula": "Mg3Ag2", "space_group": "I4/mmm", "property": "orbital make-up of the electronic states", "method": {"name": "r²SCAN, with Löwdin's projections of the states", "program": "our DFT code", "known_error": "In our tests on 61 crystals, our DFT code and VASP agreed within 0.05 eV on a centre and 1 point on a share nine times in ten, but another choice of orbitals often changes a share by 10 to 60% of itself, and typically moves a centre by 0.1 eV, or by 0.3 for an early metal's d and 0.7 for a metal's p."}, "notes": ["Our DFT code projects the states on free atoms' orbitals, made orthogonal by Löwdin's method, and our own script averages over energy, so counts and shares are approximate.", "A shell's centre is the mean energy of the middle 80% of its filled states, over all its element's atoms, and its marks are the means around their 10% and 90% points. Its count includes its share of the bonds, so a formally empty shell has one too.", "Energies are from the Fermi level, and states are counted down to −12 eV. A shell may have gaps between its marks, so its centre is a mean and needn't be a level. Weight in a distant band can pull a mark far out, and the centre too.", "Densities of states are of both spins, and are converged to about 5%, except beside narrow peaks and in dips. Those at the Fermi level are averaged over about 0.1 eV, so beside a steep edge they take in its tail."], "caution": "Some of these results are doubtful; see the notes after them.", "structure": {"cell": {"a": 3.358, "c": 16.7}, "sites": [["Mg", "2a", 0, 0, 0], ["Mg", "4e", 0, 0, 0.19], ["Ag", "4e", 0, 0, 0.4022]], "relaxed_in": "r²SCAN", "starting_structure": "a calculated one from the Alexandria database"}, "values": {"filled_shells": {"Ag 4d": {"electrons_per_atom": 9.9, "centre_eV": -5.43, "lower_mark_eV": -6.0, "upper_mark_eV": -4.8}}, "states_at_the_fermi_level_per_eV_per_atom": 0.26, "mean_states_per_eV_per_atom_in_ranges_from_the_fermi_level": {"−1.5 to 0 eV": 0.31, "−0.3 to 0 eV": 0.28, "0 to 0.3 eV": 0.26, "0 to 1.5 eV": 0.26}, "shares_at_the_fermi_level_percent": {"Ag 4d": 3, "the rest": 97}, "states_at_the_fermi_level_per_eV_per_atom_of_its_element": {"Ag 4d": 0.022}}, "ground_state": {"method": "r²SCAN", "program": "our DFT code", "energy_above_hull_meV_per_atom": 6, "magnetic_order": "none"}, "notes_on_the_results": {"notes": ["Within 1.5 eV of the Fermi level the density of states, per eV and atom and averaged over about 0.1 eV, is highest (0.35) at −1.15 eV. Within 1.5 eV of the Fermi level it is lowest (0.23) at +0.50 eV.", "The rest of the states lies in shells that aren't named, such as most elements' outer s, or in no orbital, as between the atoms. At the Fermi level it is so large that the named shells are a poor description. Most metals' empty p shells aren't projected on, so their neighbours' counts and shares take in part of that weight."]}, "run_times": {"this_property": ["Our DFT code, r²SCAN single point with density of states (5 atoms, 11×11×11 k-mesh, 20×20×20 k-mesh for the density of states): 13 s on 16 vCPUs (AMD EPYC)."]}}